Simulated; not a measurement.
{"subject": "A step of wet etching: the Hf–O bond of Hf(OH)₃–OAl(OH)₂(H₂O), attacked in water by H₃O⁺ (hydrolysis), with 3 further water molecules", "context": "The cluster is a free molecule that stands for one site of doped or mixed HfO₂, with no lattice to hold it. A metal starts with at most four neighbours here, fewer than it has in many solids, and so may react far more easily than its film. Its levels include its uptake of water, which is taken to be fast, so they aren't like for like with a nonmetal's. It can take up only the case's own few waters, which it shares with any second metal, so it may still have too few. The etchant is met in acid baths. Clusters and etchants are crossed systematically, so this needn't be a workable etch, and one step's rate isn't a film's etch rate.", "cluster_smiles": "[OH][Al]([OH])(<-[OH2])[O:2][Hf:1]([OH])([OH])[OH]", "etchant_smiles": "[OH3+:3]", "numbered_atoms": "1 is the centre, 2 leaves it, and 3 or an atom like it attacks. Protons on N, O, S and halogens are free to move, so the names are of the starting forms.", "total_charge": 1, "method": {"search": "A learned potential (OrbMol-v2), with a correction for the solvent that we fitted to DFT, searched at random for the complexes, intermediates and saddles, with protons passing directly or by way of the other molecules. It kept only paths on which the named etchant breaks the named bond, though a water may bind the centre too, and which leave the cluster's other bonds whole. So an attack by another of the molecules, on another bond or on a capping group may be faster. It also left out structures with a further bridge to a metal, which can be much lower. Most of that search ran on a quicker network that we taught to copy the potential, which then refined the lowest. A second search tried more of the waters on each metal, and other ways of sharing them and their protons, at the minima and saddles of the likelier paths, and a third did so again at those that then seemed to decide the barrier. DFT converged those that seemed clearly lower, and ωB97M-V chose among them. B3LYP-D4 binds each of a metal's ligands about 10 kJ/mol more weakly than ωB97M-V. That, and its liking for H₃O⁺, were then allowed for in choosing those forms, the paths and the side wells. All structures are closed shells, so no path by way of radicals, or of the solid's own electrons and holes, was searched.", "structures_and_vibrations": "B3LYP-D4 in PySCF, in a C-PCM continuum of water with SMD's radii (but at least 2 Å for metals), then converged the lowest candidates, followed each saddle downhill to both its ends by relaxations in short steps, and gave the vibrations, by differences of its forces. Its basis is def2-SVP on H to F, and def2-TZVP on heavier atoms without the main groups' f functions, with diffuse functions on N, chalcogens and halogens. Every structure, vibration and energy here is from DFT or beyond. ", "energies": "Final energies are single points by PySCF, in the def2-TZVPD basis with density fitting, in SMD's continuum of water at 25 °C, with SMD18's radii for Br and I and at least 2 Å for each metal. Elements past Kr have def2's scalar-relativistic core potentials, and there is no other relativity, no spin–orbit coupling and no counterpoise correction. The second continuum is C-PCM, with 1.2 times the van der Waals radii (1.32 Å for H, and at least 2.4 Å for metals) and no surface tensions. The values in a vacuum are on the same structures. There most ions with two or more negative charges don't bind their last electrons, which only the basis holds in. CCSD(T) is a composite estimate of its basis limit in a vacuum, with ωB97M-V's solvation energy added: Hartree–Fock in quadruple zeta, MP2's correlation extrapolated from triple and quadruple zeta (both by PySCF), and Psi4's DLPNO-CCSD(T) less its local MP2 in triple zeta, with its normal cut-offs, but for a tight one on pairs and looser ones on triples. The bases are jun-cc-pV(n+d)Z for H, B to F and Al to Cl, cc-pwCVnZ for the d block, and aug-cc-pwCVnZ less its highest diffuse shell for the heavier p block, with core potentials from Cu on. The d block's outer cores and the heavier p block's d shells are correlated, and other cores are frozen. On 14 small reactions of ours, the local approximation was 0.014 eV (0.6% of their mean size) from canonical CCSD(T) on average, and at most 0.04 eV (3%), and bound every complex a little too weakly.", "charges_and_bond_orders": "Charges, Wiberg's bond orders (both in intrinsic atomic orbitals) and frontier levels are ωB97M-V's in SMD. Atoms are numbered by their lines in that point's own structure, and angles are in degrees.", "free_energies": "A free energy adds to each method's energy the zero-point and thermal terms of a rigid rotor and harmonic oscillator, with Grimme's free-rotor entropy for soft modes, at 1 mol/L. Each state is the lowest arrangement that was found for it, with no symmetry number or entropy of conformers, so values are for one bond. Changes of conformer and of hydrogen bonds, the moves of protons away from an intermediate's centre or within the reactants' and products' complexes, and a metal's uptake of water are all taken to be fast.", "barriers_and_rates": "The barrier is the largest rise in free energy along the path, from the separate reactants, their complex, or any intermediate that is reached before that rise's top. B3LYP-D4, with estimated thermal terms, judges which minima off the path are so reached. But where such a minimum seemed deep enough to raise the barrier, and its way in lay within about 30 kJ/mol of that top, ωB97M-V at 25 °C settles it for all methods. Every method's barrier is along the path that is lowest by ωB97M-V, which needn't be its own lowest. Rates are Eyring's, with no tunnelling or recrossing. The continuum is that of pure water at 25 °C at every temperature, which is a rough stand-in for a hot or concentrated bath, and its own entropy is counted in the energy. Bringing molecules together costs a gas's entropy here, so a barrier from the separate reactants probably grows too fast with temperature, by roughly 15 kJ/mol in 100 K, and these rates give no reliable activation energy."}, "known_errors": "These calculations missed their check against measurements, in every method. On 31 measured rates of molecules in water, ωB97M-V's barriers are 13 kJ/mol (17%) off on average, which is over a hundredfold in rate. It orders 49 of 53 clearly different pairs of molecules' rates rightly, but its differences are about as far off as the measured ones are large. Against 19 etch rates of Si, Ge and their compounds, each taken as one site's barrier, it's 27 kJ/mol (30%) off, and orders only 16 of 21 clear pairs rightly, so it doesn't predict selectivities. Its 22 activation energies are 30 kJ/mol (51%) too low on average. No molecule tested an oxidation, fluoride's attack on Si, or any bond of Si or Ge but Si–O, and nothing tested HfO₂, ZrO₂, a low-k film or any III–V compound but AlN. For metals, ωB97M-V's barriers are 15 kJ/mol (29%) too low on average for eight exchanges on dissolved Al and Ga. Against nine etch rates of metals' oxides they are 44 (54%) too low, and order only 8 of 14 clear pairs rightly. Water's own path also runs in such a bath, so a barrier above water's doesn't mean that this etchant slows the step. In our own tests, three new searches in place of the one, with an earlier and less thorough way of following them up, moved 102 barriers by 4 kJ/mol (6%) on average, 13 of them by over 10, and by at most 26. Converging and vibrating the structures again in a triple-zeta basis on every atom moved 21 smaller cases' barriers by 1.2 kJ/mol (1.4%) on average, and by at most 4. The forces leave out the grid's response. Adding it, on a finer grid, moved 34 structures' free energies by 0.3 kJ/mol on average (0.4% of a typical barrier), and by at most 3.", "separate_reactants": {"about": "The zero of every level is the cluster alone at 1 mol/L, and the etchant together with its waters at 1 mol/L, each in the continuum. Its metal has taken up no more water there, so the other levels include any that it then binds.", "cluster": {"centre": "Hf6", "centre's_charge": 1.89, "centre's_neighbours": [{"atoms": "Hf6–O5", "group": "O(Al), which leaves", "length_ang": 1.938, "bond_order": 1.0, "charge": -0.97, "hydrogen_bonds_accepted": 0}, {"atoms": "Hf6–O7", "group": "OH", "length_ang": 2.0, "bond_order": 0.85, "charge": -0.88, "hydrogen_bonds_accepted": 0, "angle_from_the_leaving_atom": 112}, {"atoms": "Hf6–O8", "group": "OH", "length_ang": 2.037, "bond_order": 0.72, "charge": -0.85, "hydrogen_bonds_accepted": 1, "angle_from_the_leaving_atom": 97}, {"atoms": "Hf6–O9", "group": "OH", "length_ang": 1.994, "bond_order": 0.88, "charge": -0.87, "hydrogen_bonds_accepted": 0, "angle_from_the_leaving_atom": 113}], "highest_filled_eV": -10.752, "lowest_empty_eV": 0.445}, "etchant_with_its_waters": {"molecules": "H₃O⁺ + 3 H₂O", "highest_filled_eV": -12.24, "imaginary_modes_counted_as_real_per_cm": ["30i"]}}, "mechanism": "hydrolysis, in which the metal's uptake of water isn't counted as a step of its own", "lowest_path_found": [{"point": "the reactants' complex", "molecules": "AlHfH₁₂O₉⁺ + 2 H₂O", "free_energy_at_25_C_kJ_per_mol": {"ωB97M-V": -92.8, "PBE0-D3(BJ)": -81.3, "r²SCAN-D4": -89.6, "LC-ωPBE-D3(BJ)": -91.0, "ωB97M-V in C-PCM": -122.0}, "energy_without_thermal_terms_by_ωB97M-V_kJ_per_mol": -168.4, "centre": "Hf6", "centre's_charge": 1.76, "centre's_neighbours": [{"atoms": "Hf6–O5", "group": "OH(Al), which leaves", "length_ang": 2.189, "bond_order": 0.43, "charge": -0.85, "hydrogen_bonds_accepted": 0}, {"atoms": "Hf6–O7", "group": "OH₂", "length_ang": 2.19, "bond_order": 0.44, "charge": -0.69, "hydrogen_bonds_accepted": 0, "angle_from_the_leaving_atom": 85}, {"atoms": "Hf6–O8", "group": "OH", "length_ang": 1.944, "bond_order": 1.01, "charge": -0.79, "hydrogen_bonds_accepted": 0, "angle_from_the_leaving_atom": 92}, {"atoms": "Hf6–O9", "group": "OH₂", "length_ang": 2.258, "bond_order": 0.35, "charge": -0.72, "hydrogen_bonds_accepted": 0, "angle_from_the_leaving_atom": 83}, {"atoms": "Hf6–O10", "group": "OH₂", "length_ang": 2.19, "bond_order": 0.44, "charge": -0.7, "hydrogen_bonds_accepted": 0, "angle_from_the_leaving_atom": 84}, {"atoms": "Hf6–O11", "group": "OH", "length_ang": 1.989, "bond_order": 0.92, "charge": -0.83, "hydrogen_bonds_accepted": 0, "angle_from_the_leaving_atom": 168}]}, {"point": "saddle 1", "what": "Between the two ends of its descents, Hf6–O5 breaks.", "unstable_mode_per_cm": "112i", "that_mode_mostly_changes": ["O5–Hf6"], "free_energy_at_25_C_kJ_per_mol": {"ωB97M-V": -48.7, "PBE0-D3(BJ)": -32.4, "r²SCAN-D4": -46.9, "LC-ωPBE-D3(BJ)": -42.7, "ωB97M-V in C-PCM": -68.7}, "energy_without_thermal_terms_by_ωB97M-V_kJ_per_mol": -133.4, "centre": "Hf6", "centre's_charge": 1.79, "centre's_neighbours": [{"atoms": "Hf6–O5", "group": "OH(Al), which leaves", "length_ang": 2.951, "bond_order": 0.11, "charge": -0.91, "hydrogen_bonds_accepted": 1}, {"atoms": "Hf6–O7", "group": "OH₂", "length_ang": 2.255, "bond_order": 0.39, "charge": -0.69, "hydrogen_bonds_accepted": 0, "angle_from_the_leaving_atom": 127}, {"atoms": "Hf6–O8", "group": "OH", "length_ang": 1.984, "bond_order": 0.94, "charge": -0.81, "hydrogen_bonds_accepted": 0, "angle_from_the_leaving_atom": 153}, {"atoms": "Hf6–O9", "group": "OH₂", "length_ang": 2.259, "bond_order": 0.37, "charge": -0.72, "hydrogen_bonds_accepted": 0, "angle_from_the_leaving_atom": 56}, {"atoms": "Hf6–O10", "group": "OH₂", "length_ang": 2.219, "bond_order": 0.4, "charge": -0.72, "hydrogen_bonds_accepted": 0, "angle_from_the_leaving_atom": 78}, {"atoms": "Hf6–O11", "group": "OH", "length_ang": 1.989, "bond_order": 0.9, "charge": -0.84, "hydrogen_bonds_accepted": 0, "angle_from_the_leaving_atom": 78}, {"atoms": "Hf6–O13", "group": "OH₂", "length_ang": 2.193, "bond_order": 0.44, "charge": -0.7, "hydrogen_bonds_accepted": 0, "angle_from_the_leaving_atom": 72}]}, {"point": "the products' complex", "molecules": "HfH₁₀O₆²⁺ + AlH₄O₄⁻ + H₂O", "free_energy_at_25_C_kJ_per_mol": {"ωB97M-V": -78.3, "PBE0-D3(BJ)": -65.9, "r²SCAN-D4": -76.2, "LC-ωPBE-D3(BJ)": -76.1, "ωB97M-V in C-PCM": -103.0}, "energy_without_thermal_terms_by_ωB97M-V_kJ_per_mol": -152.4, "centre": "Hf6", "centre's_charge": 1.76, "centre's_neighbours": [{"atoms": "Hf6–O5", "group": "OH(Al), which leaves", "length_ang": 4.214, "bond_order": 0, "charge": -0.92, "hydrogen_bonds_accepted": 1}, {"atoms": "Hf6–O7", "group": "OH₂", "length_ang": 2.227, "bond_order": 0.4, "charge": -0.69, "hydrogen_bonds_accepted": 0}, {"atoms": "Hf6–O8", "group": "OH", "length_ang": 1.993, "bond_order": 0.89, "charge": -0.84, "hydrogen_bonds_accepted": 0}, {"atoms": "Hf6–O9", "group": "OH₂", "length_ang": 2.206, "bond_order": 0.42, "charge": -0.72, "hydrogen_bonds_accepted": 0}, {"atoms": "Hf6–O10", "group": "OH₂", "length_ang": 2.225, "bond_order": 0.39, "charge": -0.71, "hydrogen_bonds_accepted": 0}, {"atoms": "Hf6–O11", "group": "OH", "length_ang": 1.945, "bond_order": 1.01, "charge": -0.79, "hydrogen_bonds_accepted": 0}, {"atoms": "Hf6–O13", "group": "OH₂", "length_ang": 2.163, "bond_order": 0.48, "charge": -0.7, "hydrogen_bonds_accepted": 0}]}], "barrier": {"at_25_C_kJ_per_mol": {"ωB97M-V": 44.1, "PBE0-D3(BJ)": 48.9, "r²SCAN-D4": 42.7, "LC-ωPBE-D3(BJ)": 48.3, "ωB97M-V in C-PCM": 53.2}, "range_over_the_methods_kJ_per_mol": 10.5, "that_range_as_percent_of_ωB97M-V's_barrier": 24, "by_ωB97M-V_it_runs": "from the reactants' complex to saddle 1", "its_parts_by_ωB97M-V_kJ_per_mol": {"energy_in_a_vacuum": 84.0, "the_continuum": -49.0, "zero_point_energy": 3.3, "thermal_enthalpy": -3.7, "minus_T_times_entropy": 9.5}, "the_same_rise_by_the_structures'_B3LYP-D4_kJ_per_mol": 57.4}, "rates": [{"celsius": 25, "barrier_by_ωB97M-V_kJ_per_mol": 44.1, "log10_of_the_rate_per_second_with_1_mol_per_L_of_etchant": {"ωB97M-V": 5.1, "PBE0-D3(BJ)": 4.2, "r²SCAN-D4": 5.3, "LC-ωPBE-D3(BJ)": 4.3, "ωB97M-V in C-PCM": 3.5}}, {"celsius": 80, "barrier_by_ωB97M-V_kJ_per_mol": 45.7, "log10_of_the_rate_per_second_with_1_mol_per_L_of_etchant": {"ωB97M-V": 6.1, "PBE0-D3(BJ)": 5.4, "r²SCAN-D4": 6.3, "LC-ωPBE-D3(BJ)": 5.5, "ωB97M-V in C-PCM": 4.8}}, {"celsius": 160, "barrier_by_ωB97M-V_kJ_per_mol": 48.1, "log10_of_the_rate_per_second_with_1_mol_per_L_of_etchant": {"ωB97M-V": 7.2, "PBE0-D3(BJ)": 6.6, "r²SCAN-D4": 7.3, "LC-ωPBE-D3(BJ)": 6.7, "ωB97M-V in C-PCM": 6.1}}], "net_reaction": {"about": "That bond's reaction with the neutral reagent, between separate molecules in the continuum with no explicit water, each at 1 mol/L but for water, which is pure. Against eight measured equilibria, ωB97M-V's net reactions are 28 kJ/mol (109%) too favourable for the four in which HF replaces a borate's OH, and 6 (47%) off on average for the rest.", "smiles": "O + [OH][Al]([OH])(<-[OH2])[O][Hf]([OH])([OH])[OH] >> [OH][Al]([OH])([OH])<-[OH2] + [OH][Hf]([OH])([OH])[OH]", "free_energy_at_25_C_kJ_per_mol": {"ωB97M-V": 12.1, "PBE0-D3(BJ)": 16.4, "r²SCAN-D4": 16.1, "LC-ωPBE-D3(BJ)": 14.0, "CCSD(T)": 16.6, "ωB97M-V in C-PCM": 16.5}, "energy_without_thermal_terms_by_ωB97M-V_kJ_per_mol": 45.6}, "starts_in_the_search": 10187, "series": ["Hf(OH)₃ bound to a metal through O, in which what changes is the group that leaves", "Hf(OH)₃–OAl(OH)₂(H₂O) with each etchant"], "structures_ang": {"the separate cluster": ["O 2.698 0.356 -1.581", "Al 1.727 -0.053 -0.193", "O 2.852 -0.376 1.098", "O 0.810 -1.656 -0.574", "O 0.384 1.002 0.155", "Hf -1.538 0.841 0.334", "O -2.172 1.316 2.171", "O -1.667 -1.161 -0.019", "O -2.551 1.941 -0.985", "H 2.243 0.613 -2.394", "H 2.494 -0.584 1.971", "H 1.171 -2.514 -0.299", "H -0.192 -1.636 -0.383", "H -1.669 1.182 2.987", "H -2.398 -1.590 -0.488", "H -2.192 2.319 -1.800"], "the reactants' complex": ["O -0.534 1.448 1.834", "Al -0.203 1.918 0.163", "O 1.323 2.775 0.030", "O -1.604 2.604 -0.645", "O 0.102 0.382 -0.733", "Hf 0.161 -1.765 -0.311", "O -2.023 -1.607 -0.283", "O 0.287 -2.215 -2.198", "O -0.058 -1.069 1.825", "O 2.298 -1.396 -0.010", "O 0.252 -3.595 0.463", "O -3.302 0.536 -0.952", "O 3.309 0.973 0.171", "H -1.423 1.625 2.174", "H 1.461 3.582 0.544", "H -1.985 3.434 -0.327", "H -2.514 -0.753 -0.555", "H -2.526 -2.023 0.435", "H 0.349 -2.355 -3.147", "H 0.651 -1.302 2.445", "H 2.805 -1.974 0.581", "H -3.582 0.501 -1.879", "H 2.693 -0.455 0.050", "H 0.263 0.516 -1.681", "H 0.236 -3.895 1.382", "H -0.251 -0.074 1.943", "H -2.725 1.348 -0.876", "H 2.609 1.684 0.108", "H 3.930 1.153 -0.551"], "saddle 1": ["O -2.106 -0.779 -1.296", "Al -1.314 0.416 -2.344", "O -2.507 1.196 -3.350", "O -0.009 -0.434 -3.199", "O -0.407 1.462 -1.233", "Hf 1.397 -0.011 0.580", "O 1.093 -0.402 2.780", "O 3.027 -1.064 0.990", "O -0.354 1.231 1.282", "O -0.245 -1.475 0.291", "O 2.311 1.749 0.422", "O -1.550 -0.243 3.253", "O 1.830 -0.649 -1.473", "H -2.936 -0.540 -0.860", "H -2.220 1.890 -3.957", "H -0.207 -1.208 -3.744", "H 1.570 -1.141 3.188", "H 0.159 -0.427 3.118", "H 3.487 -1.184 1.832", "H -0.716 1.490 0.387", "H 0.022 -2.377 0.050", "H -2.076 -1.046 3.107", "H -1.051 -1.231 -0.308", "H 0.082 2.219 -1.583", "H 1.871 2.593 0.254", "H -1.048 0.803 1.830", "H -1.908 0.160 4.059", "H 2.688 -0.401 -1.851", "H 1.118 -0.598 -2.224"], "the products' complex": ["O -1.943 -1.167 -1.394", "Al -1.616 0.242 -2.424", "O -2.711 0.465 -3.766", "O 0.026 -0.001 -3.062", "O -1.512 1.611 -1.300", "Hf 1.626 -0.312 0.755", "O 0.876 -0.697 2.816", "O 2.804 -1.911 0.906", "O -0.125 1.031 0.763", "O 0.108 -1.752 0.000", "O 2.964 1.017 1.230", "O -1.199 0.898 3.303", "O 1.835 0.180 -1.341", "H -2.770 -1.197 -0.894", "H -3.654 0.570 -3.580", "H 0.179 -0.703 -3.710", "H 0.126 -0.148 3.176", "H 1.510 -0.856 3.533", "H 2.561 -2.845 0.845", "H -0.679 1.290 -0.061", "H 0.395 -2.639 -0.267", "H -2.060 0.493 3.501", "H -0.743 -1.526 -0.533", "H -1.327 2.491 -1.655", "H 3.629 1.700 1.353", "H -0.683 1.120 1.567", "H -1.120 1.652 3.909", "H 1.093 0.076 -2.077", "H 2.409 0.920 -1.593"]}, "run_times": ["search by a learned potential (OrbMol-v2) plus a model of solvation (29 atoms): 665 s on 32 vCPUs (Intel Xeon).", "convergence of saddles, with the descents to their ends, by B3LYP-D4 in C-PCM water, in PySCF (29 atoms): 917 s on 16 vCPUs (Intel Xeon).", "relaxation of the lowest candidates by B3LYP-D4 in C-PCM water, in PySCF, 2 runs (29 atoms): 547 to 644 s each on 16 vCPUs (AMD EPYC).", "search by a learned potential (OrbMol-v2) plus a model of solvation, 5 runs (13 to 29 atoms): 116 to 1,073 s each on 16 vCPUs (AMD EPYC, Intel Xeon).", "vibrations by B3LYP-D4 in C-PCM water, in PySCF, 3 runs (29 atoms): 776 to 1,036 s each on 32 vCPUs (AMD EPYC).", "def2-TZVPD single points in PySCF, in four functionals in SMD water, and in ωB97M-V also in C-PCM and a vacuum, 3 runs (29 atoms): 686 to 812 s each on 8 vCPUs (AMD EPYC, Intel Xeon).", "relaxation of the lowest candidates by B3LYP-D4 in C-PCM water, in PySCF (16 atoms): 334 s on 8 vCPUs (AMD EPYC).", "vibrations by B3LYP-D4 in C-PCM water, in PySCF (16 atoms): 276 s on 16 vCPUs (Intel Xeon).", "relaxation of the lowest candidates by B3LYP-D4 in C-PCM water, in PySCF, 4 runs (3 to 13 atoms): 17 to 189 s each on 4 vCPUs (AMD EPYC).", "vibrations by B3LYP-D4 in C-PCM water, in PySCF, 4 runs (3 to 13 atoms): 7 to 184 s each on 4 vCPUs (AMD EPYC, Intel Xeon).", "search by a learned potential (OrbMol-v2) plus a model of solvation, 3 runs (3 to 10 atoms): 10 to 290 s each on 4 vCPUs (AMD EPYC).", "def2-TZVPD single points in PySCF, in four functionals in SMD water, and in ωB97M-V also in C-PCM and a vacuum, 5 runs (3 to 16 atoms): 18 to 595 s each on 4 vCPUs (AMD EPYC)."]}